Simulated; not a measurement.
{"formula": "SrZnSn(PO4)2", "space_group": "P-1", "property": "Bader charges", "method": {"name": "r²SCAN, with Bader's analysis of the density", "program": "our DFT code", "known_error": "In our tests on over 100 crystals, our DFT code's and VASP's mean charges of an element differed by 0.01 e in the median, and by about 0.3 e at most, in perchlorates, where our DFT code's match a calculation with all the electrons."}, "notes": ["Sites are numbered by element in the order of the structure's list, and are given only where an element's atoms differ by 0.05 e or more.", "A Bader charge is not an oxidation state: in a salt it's usually smaller, and in an alloy it also counts how the atoms share the space.", "Our own script averages the atoms' charges, and gives any maximum of the density on a bond between two like atoms of a non-metal or metalloid to those atoms.", "The values leave out spin–orbit coupling.", "The remaining notes are on the crystal's structure and ground state.", "The gap in r²SCAN is typically 20 to 30% too narrow, by our tests."], "values": {"mean_charges_e": {"Sr": 1.72, "Zn": 1.38, "Sn": 1.48, "P": 3.87, "O": -1.54}, "charges_of_unlike_sites_e": {"O1": -1.53, "O2": -1.52, "O3": -1.58, "O4": -1.57, "O5": -1.54, "O6": -1.54, "O7": -1.52, "O8": -1.51}, "mean_basin_volumes_Å3": {"Sr": 17.6, "Zn": 11.3, "Sn": 22.1, "P": 2.8, "O": 16.2}}, "structure": {"cell": {"a": 5.343, "b": 8.291, "c": 9.474, "alpha": 109.89, "beta": 106.34, "gamma": 93.36}, "sites": [["Sr", "2i", 0.1144, 0.2622, 0.5089], ["Zn", "2i", 0.399, 0.6959, 0.8895], ["Sn", "2i", 0.0083, 0.8383, 0.1144], ["P", "2i", 0.1807, 0.5184, 0.245], ["P", "2i", 0.4513, 0.9776, 0.7365], ["O", "2i", 0.0516, 0.6052, 0.9014], ["O", "2i", 0.1328, 0.7083, 0.2697], ["O", "2i", 0.1704, 0.4918, 0.3937], ["O", "2i", 0.2441, 0.0419, 0.6331], ["O", "2i", 0.3048, 0.8215, 0.7501], ["O", "2i", 0.3061, 0.0676, 0.3169], ["O", "2i", 0.4473, 0.4982, 0.2125], ["O", "2i", 0.4055, 0.8735, 0.0958]], "relaxed_in": "r²SCAN", "starting_structure": "a calculated one from the Alexandria database"}, "ground_state": {"method": "r²SCAN", "program": "our DFT code", "energy_above_hull_meV_per_atom": 38, "magnetic_order": "none"}, "run_times": {"this_property": ["Our DFT code, r²SCAN single point with Bader charges (26 atoms, 112 k-points): 32 s on 16 vCPUs (AMD EPYC)."]}}